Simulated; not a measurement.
{"formula": "SrS", "space_group": "Fm-3m", "property": "the electronic and static permittivities, Born charges and optical vibrations at Γ", "method": {"name": "the dielectric response, starting from the crystal as relaxed in r²SCANh", "program": "our DFT code", "run_in": "r²SCANh", "as_run": ["Our DFT code calculated the response to a field and the vibrations at Γ by perturbation theory in r²SCANh, for the relaxed crystal."], "by_quantity": ["birefringence: r²SCANh, of the electrons alone, at long wavelengths; in size", "refractive index: r²SCANh, of the electrons alone, at long wavelengths"], "in_general": "Perturbation theory gives the electronic permittivity and, except in most magnets, the Born charges. Where it can't take the ground state's functional, another stands in. Harmonic vibrations give the ions' part. Against measurements, r²SCAN's electronic permittivity was typically 5% off (HSE06's 2%), at worst 31% high or 66% low, and the top frequency 3%. Across 120 crystals, r²SCAN's static permittivity was typically 4% off below 20, and 21% above. Our DFT code gives the electrons' response and force constants. A repeat uses VASP. Our own scripts take slopes where runs give only forces or Berry phases, impose symmetry and sum rules, find the modes, and apply Gonze and Lee's formulas."}, "notes": ["Our DFT code calculated the response to a field and the vibrations at Γ by perturbation theory in r²SCANh, for the relaxed crystal."], "structure": {"cell": {"a": 6.037}, "sites": [["Sr", "4a", 0, 0, 0], ["S", "4b", 0.5, 0.5, 0.5]], "relaxed_in": "r²SCANh", "starting_structure": "a measured one from the Crystallography Open Database"}, "values": {"electronic_permittivity": 4.15, "static_permittivity": 10.2, "refractive_index": 2.036, "birefringence": 0, "lowest_optical_vibration_at_Γ_in_cm⁻¹": 186, "highest_vibration_at_Γ_without_the_longitudinal_shift_in_cm⁻¹": 186, "highest_vibration_at_Γ_with_the_longitudinal_shift_in_cm⁻¹": 292}, "notes_on_the_results": {"notes": ["Electronic permittivity ε∞, with the ions held: 4.15. Well below the gap and above the vibrations, the mean gives a refractive index of 2.036.", "Born charges in e, as means over directions: Sr +2.34, S −2.34.", "Static permittivity, with the ions free and the cell held: 10.2. The ions' part comes from the vibration at 186 cm⁻¹, whose kinetic energy is 73% S and 27% Sr.", "Optical vibrations at Γ, without the longitudinal shift, in cm⁻¹: 186* (×3). Those marked * are infrared-active. With the field that a long polar wave brings, the highest frequency in any direction is 292 cm⁻¹."]}, "run_times": {"this_calculation": ["Our DFT code, r²SCANh DFPT Γ-point phonons with their ground state (2 atoms, 6×6×6 k-mesh): 49 s on 16 vCPUs (Intel Xeon).", "Our DFT code, r²SCANh single point (2 atoms, 4×4×4 k-mesh): 2 s on 16 vCPUs (Intel Xeon).", "Our DFT code, r²SCANh DFPT permittivity and Born charges with their ground state, 2 runs (2 atoms): 5 s (4×4×4 k-mesh) and 9 s (6×6×6 k-mesh) on 16 vCPUs (Intel Xeon).", "Together these used 17 vCPU-minutes."]}}